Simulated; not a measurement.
{"formula": "Cs2RbVF6", "space_group": "R-3m", "property": "refractive index and optical absorption", "method": {"name": "r²SCAN+U by independent particles, moved to HSE06's gap, without excitons, local fields, phonons or spin–orbit coupling", "program": "dft", "known_error": "We have no test on magnets, and in our tests on 54 other crystals with direct gaps over 1.2 eV, it missed the refractive index measured below the gap by 3% on average."}, "notes": ["In a magnet one shift for all transitions is crude, and those within an ion's own shell, which colour many such crystals, are missing.", "The onsets share the error of HSE06's gap. In our tests on 44 magnetic insulators of 3d metals, HSE06 missed the measured gap, mostly an edge of absorption, by 0.7 eV on average, and was usually too wide.", "Coordinates of k are in the reciprocal axes of the conventional cell.", "The remaining notes are on the crystal's structure and ground state.", "In our tests on five chlorides and bromides, the gap in r²SCAN with a U was up to 1.5 eV too narrow. We have tested no fluoride, whose gap may be several eV too narrow.", "r²SCAN+U can choose the wrong magnetic order, or give one to a crystal that really has none.", "With a U, an order of the d orbitals can distort a crystal far more than it really does."], "caution": "The crystal's structure or ground state is in some doubt; see the notes after the results.", "structure": {"cell": {"a": 6.51, "c": 16.074}, "sites": [["Cs", "6c", 0, 0, 0.2489], ["Rb", "3a", 0, 0, 0], ["V", "3b", 0, 0, 0.5], ["F", "18h", 0.141, 0.859, 0.5701]], "relaxed_in": "r²SCAN+U (U = 1 eV on V)", "starting_structure": "a calculated one from the Alexandria database"}, "values": {"refractive_index_at_long_wavelengths": 1.5, "electronic_permittivity": 2.25, "refractive_index_at_589_nm": 1.51, "abbe_number": 82, "onset_of_direct_absorption_at_1_per_μm_eV": 7.38, "onset_above_band_gap_eV": 3.7, "onset_of_direct_absorption_at_10_per_μm_eV": 7.62, "direct_absorption_at_589_nm_per_μm": 0, "efficiency_of_an_ideal_solar_cell_0.5_μm_thick_by_direct_absorption_percent": 0.1}, "ground_state": {"method": "r²SCAN+U", "program": "dft", "energy_above_hull_meV_per_atom": 0, "magnetic_order": "ferromagnetic", "kind_of_order_is_decided_in_this_method": false}, "notes_on_the_results": {"notes": ["Every transition is moved up by 1.82 eV, which makes the least direct gap 3.73 eV, as in HSE06. The band gap in HSE06 is 3.69 eV, and without phonons nothing is absorbed between the two.", "The transition across r²SCAN+U's least direct gap, at the zone-boundary point k = (0, 0.5, 1), is forbidden or nearly so: its Kane energy 2|p|²/m is under 0.01 eV. No transition at that point up to 3.0 eV higher has a mean Kane energy of 1 eV.", "Direct absorption that is under 1 per μm, but can still matter in a thick piece, begins at the least direct gap of 3.73 eV.", "The polarisations' onsets lie close together: their spread, from where one reaches 1 per μm to where all do, is 0.01 eV.", "Up to 11 eV, the mean ε₂, smoothed by 0.1 eV, has peaks of 0.79 at 7.8 eV, 0.69 at 9.1 eV and 1.7 at 10.3 eV.", "The remaining notes are on the crystal's structure and ground state.", "The crystal's structure is within 0.1 Å of space group Fm-3m.", "The crystal's relaxation began in space group R-3 with 10 atoms in the primitive cell, and ended within 0.03 Å of the higher symmetry of space group R-3m.", "The magnetic order is undecided, since the lowest states are too close to rank with confidence."]}, "run_times": {"this_property": ["HSE06 single point with band energies (10 atoms, 60 k-points, bands at 6 k-points, spin-polarised): 35 s on 16 vCPUs (AMD EPYC).", "r²SCAN+U single point with independent-particle optics (10 atoms, 6×6×6 k-mesh, 86 bands, k·p interpolation between the k-points, spin-polarised): 38 s on 16 vCPUs (AMD EPYC).", "r²SCAN+U single point with independent-particle optics (10 atoms, 6×6×6 k-mesh, 1 k-point for the optics, 22 empty bands, spin-polarised): 29 s on 16 vCPUs (AMD EPYC).", "Together these used 27 vCPU-minutes."]}}